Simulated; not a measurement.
{"formula": "K2Cu2ThS4", "space_group": "C2/m", "property": "Bader charges", "method": {"name": "r²SCAN, with Bader's analysis of the density", "program": "our DFT code", "known_error": "In our tests on over 100 crystals, our DFT code's and VASP's mean charges of an element differed by 0.01 e in the median, and by about 0.3 e at most, in perchlorates, where our DFT code's match a calculation with all the electrons."}, "notes": ["Sites are numbered by element in the order of the structure's list, and are given only where an element's atoms differ by 0.05 e or more.", "A Bader charge is not an oxidation state: in a salt it's usually smaller, and in an alloy it also counts how the atoms share the space.", "Our own script averages the atoms' charges, and gives any maximum of the density on a bond between two like atoms of a non-metal or metalloid to those atoms.", "The values leave out spin–orbit coupling.", "The remaining notes are on the crystal's structure and ground state.", "r²SCAN puts Cu's and Ag's filled d levels too high, so such a compound's gap is typically 0.6 to 1.1 eV too narrow, and can close."], "structure": {"cell": {"a": 14.533, "b": 4.013, "c": 7.617, "beta": 110.18}, "sites": [["K", "4i", 0.1378, 0, 0.566], ["Cu", "4i", 0.3185, 0, 0.012], ["Th", "2a", 0, 0, 0], ["S", "4i", 0.2028, 0, 0.1728], ["S", "4i", 0.4767, 0, 0.2376]], "relaxed_in": "r²SCAN", "starting_structure": "a measured one from the Crystallography Open Database"}, "values": {"mean_charges_e": {"K": 0.82, "Cu": 0.44, "Th": 2.29, "S": -1.2}, "charges_of_unlike_sites_e": {"S1": -1.16, "S2": -1.25}, "mean_basin_volumes_Å3": {"K": 21.4, "Cu": 13.5, "Th": 20.3, "S": 29.6}}, "ground_state": {"method": "r²SCAN", "program": "our DFT code", "energy_above_hull_meV_per_atom": 1, "magnetic_order": "none"}, "run_times": {"this_property": ["Our DFT code, r²SCAN single point with Bader charges (9 atoms, 200 k-points): 21 s on 4 vCPUs (AMD EPYC)."]}}